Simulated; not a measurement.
{"formula": "MnCl6F2", "space_group": "C2/m", "property": "plasma frequency and Fermi velocity", "method": {"name": "r²SCAN+rVV10", "program": "The DFT code and BoltzTraP2 26.3.1", "known_error": "In our tests on 28 metals, its plasma frequencies missed the measured ones by 13% in the median and were mostly too high, most of all in the magnets Fe and FeSn, at 1.7 and 2.6 times the measured."}, "notes": ["BoltzTraP2 interpolated the bands from 4831 irreducible k-points. The sums over the Fermi surface are at 300 K, without spin–orbit coupling. The plasma frequency is Drude's, unscreened. All electrons are taken to have one mean free path λ, which isn't calculated. Correlations that make electrons heavier are left out.", "These are the figures of the magnetic order that is given, and can change much with that order.", "The remaining notes are on the crystal's structure and ground state.", "Without a U, r²SCAN+rVV10 can turn an insulating oxide or halide with moments into a metal.", "r²SCAN+rVV10 can give a metal moments that are too large, or that the real one lacks, and can choose the wrong order."], "caution": "Some of these results are doubtful; see the notes after them.", "values": {"plasma_frequency_eV": 1.9, "rms_fermi_velocity_1e5_m_per_s": 2.68, "resistivity_times_mean_free_path_1e-16_ohm_m2": 42.5, "lowest_plasma_frequency_eV": 0.2, "highest_plasma_frequency_eV": 3.2, "resistivity_times_mean_free_path_along_best_axis_1e-16_ohm_m2": 15.5, "resistivity_times_mean_free_path_along_worst_axis_1e-16_ohm_m2": null, "spin_polarisation_of_current_percent": 7}, "structure": {"cell": {"a": 8.298, "b": 15.589, "c": 3.197, "beta": 111.04}, "sites": [["Mn", "2a", 0, 0, 0], ["Cl", "4g", 0, 0.1456, 0], ["Cl", "8j", 0.1296, 0.3469, 0.6268], ["F", "4i", 0.1568, 0, 0.7086]], "relaxed_in": "r²SCAN+rVV10", "starting_structure": "a calculated one from the Alexandria database"}, "ground_state": {"method": "r²SCAN+rVV10", "program": "dft", "energy_above_hull_meV_per_atom": 106, "magnetic_order": "ferromagnetic", "kind_of_order_is_decided_in_this_method": false}, "notes_on_the_results": {"notes": ["The plasma frequency is 3.20 eV along c, 0.70 normal to the bc plane and 0.20 along b, with a root mean square of 1.90.", "The resistivity times λ is 15.5 × 10⁻¹⁶ Ω m² along c, 188 normal to the bc plane and 1400 along b, with a harmonic mean of 42.5. A product of over 999 isn't given as a value, since it is only rough, and the k-mesh's noise can make it far too low.", "The mean plasma frequency is 1.39 eV for the majority spin and 1.29 eV for the minority spin, which add in squares. In these sums the two spins have 0.32 and 0.09 states per eV and atom, with root-mean-square velocities of 2.20 and 3.95 × 10⁵ m/s. With one relaxation time, the current's spin polarisation is 7%, in favour of the majority spin.", "A plasma frequency under 0.2 eV may be mostly the k-mesh's noise.", "Its free electrons move almost only along one direction. Such a metal often opens a gap by a Peierls distortion, which needs a larger cell or less symmetry than the relaxation allows.", "The remaining notes are on the crystal's structure and ground state.", "The crystal's relaxation began in space group P-1 with 9 atoms in the primitive cell, and ended within 0.03 Å of the higher symmetry of space group C2/m.", "The magnetic order is undecided, since the lowest states are too close to rank with confidence."]}, "run_times": {"this_property": ["r²SCAN+rVV10 single point with band energies, 15 runs (9 atoms, 504 k-points, spin-polarised): from 28 s (bands at 320 k-points) to 76 s (bands at 617 k-points) on 16 vCPUs (Intel Xeon), summing to 13 min.", "BoltzTraP2, band interpolation and Boltzmann transport, 3 runs (9 atoms, 9 bands): from 4 s (617 irreducible k-points) to 11 s (1,755 irreducible k-points) on 4 vCPUs, summing to 20 s.", "BoltzTraP2, band interpolation and Boltzmann transport (9 atoms, 9 bands, 4,831 irreducible k-points): 45 s on 32 vCPUs (AMD EPYC).", "Together these used 3.8 vCPU-hours."]}}